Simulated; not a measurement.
{"what": "Modifying a surface, as before an etch: added Cl, on bare Ir(111)", "coverage": "4 Cl atoms in the cell, which is 5.2 per nm², or 1/3 for each (1×1) cell of the unreconstructed face", "series": "The coverage changes, through 1, 3, 4, 6, 9 and 12 in the cell.", "method": "Plane-wave PAW DFT in our DFT code, with a smooth cutoff centred on 570 eV, a shifted 4×4 mesh, a dipole correction, and Gaussian smearing of 0.2 eV, extrapolated to zero. Slabs and gases were relaxed in r²SCAN+rVV10. RPBE and rev-vdW-DF2 are single points on the r²SCAN+rVV10 structures and lattice, and of those only rev-vdW-DF2 has dispersion. The cell keeps the untreated lattice, so a modified layer can be strained. Energies have no zero-point, thermal or spin–orbit terms, and none is a barrier. Each slab's energy had a search for lower electronic states, spin-polarised ones included. Each gas is the lowest of a few shapes, in each functional's own lowest spin, which needn't be the measured ground state.", "starting_surface": "Ir₆₀, over 76.4 Å². The slab was cut from the bulk crystal, with 5 atomic layers. The lowest 2 are held at the bulk's places.", "search": "Basin hopping with short anneals, on the learned potentials PET-MAD-XS and PET-MAD-S (1.6), which have no spin, tried 9,357 structures, with the added atoms on the surface, in its bonds and beneath it. The lowest structures with other added elements were also tried here, first on a learned potential. The surface's own atoms could move, but none was added or lost. A structure didn't count if a molecule had come off, if two like added atoms had bonded, if one lay among the held atoms, or if it stood over 6 Å above the starting top. DFT calculated 16 of them and relaxed 13, with PET-MAD-S choosing the optimiser's steps. DFT ranked them without spin, apart from the few that had a search for lower states. The lowest in this cell needn't be the real surface's form, nor one that it can reach.", "known_errors": "This kind's check against measurements passed for structures, and missed for energies and levels. In r²SCAN+rVV10, 25 bond lengths of adatoms on metals, Si and Ge were off by a mean 1.3% (0.03 Å), and the commonest site was right in all 30 layers, though for I on Ni(100) the lowest structure was a rebuilt one, and not the measured overlayer. It overbound H, O, Cl and I on metals by a mean 12% of the bond to the free atom (0.41 eV in 14 cases, against a mark of 8%), and by 28% in the four with a halogen. On those 14, rev-vdW-DF2 erred by 12% and RPBE by 5%. They take the lowest calculated coverage, which can be below the measured one. In r²SCAN+rVV10, eight changes of a work function, ionisation energy or electron affinity were off by a mean 38% (0.51 eV, against a mark of 25%), and 11 of 12 measured signs were right. The largest error was 87% (2.6 eV), for O on diamond, where the search found a rebuilt layer that the real surface needn't have. Against nine measured enthalpies of reactions among main-group gases, the bare electronic energies were off by a mean 2% (0.16 eV) in r²SCAN+rVV10, 8% in RPBE, 5% in rev-vdW-DF2 and 2% in HSE06. Against four of tungsten's fluorides, which also lack spin–orbit coupling, r²SCAN+rVV10 overbound by a mean 7% (0.9 eV). Removal energies haven't been checked against measurements, and aren't etch rates. They can jump by several eV between coverages, with how well the hole heals. Of about 1,600 whose remaining atoms another calculation also reached, a fifth were over 10% lower with the rest in its lowest known form. RPBE's removal energies can be far below the others'. In one test each on Si, TiN and HfO₂, relaxing the slabs in RPBE at its own volume raised them by 1, 5 and 19% (up to 0.65 eV), which closed under a fifth of that difference. A second search, twice as hard and from another seed, ended over 0.05 eV a cell above or below the first in 3 of 78 plain overlayers, and in 33 of 76 rebuilt layers. Those 33 differed by a median 3% of the mean reaction energy (0.04 eV), and four by over 10%. On the same structures and one k-point, VASP differed from our DFT code by a mean 0.7% in both 173 reaction energies (0.01 eV) and 100 removal energies (0.03 eV).", "lowest_structure_in_r²SCAN+rVV10": "The added atoms lie on the surface, and break none of its back bonds.", "reaction_energies_eV (negative is downhill)": [{"reaction": "1/2 Cl₂(g) → Cl(surface)", "mean_from_the_starting_surface": {"r²SCAN+rVV10": -1.96, "RPBE": -1.14, "rev-vdW-DF2": -1.68}, "methods_on_its_sign": "they agree", "mean_from_3_to_4_in_the_cell": {"r²SCAN+rVV10": -1.85, "RPBE": -1.04, "rev-vdW-DF2": -1.58}}, {"reaction": "Cl(g) → Cl(surface)", "mean_from_the_starting_surface": {"r²SCAN+rVV10": -3.27, "RPBE": -2.43, "rev-vdW-DF2": -3.09}, "methods_on_its_sign": "they agree"}, {"reaction": "HCl(g) → Cl(surface) + 1/2 H₂(g)", "mean_from_the_starting_surface": {"r²SCAN+rVV10": -1.0, "RPBE": -0.23, "rev-vdW-DF2": -0.82}, "methods_on_its_sign": "they agree"}], "taking_off_an_atom": {"about": "The energy to take one atom of the surface into the gas, alone or with ligands from within 5 Å. PET-MAD-S ranked up to 12 unlike atoms that have enough within that reach, mostly with only their own and the nearest others, and DFT relaxed what the easiest of those left behind. That had no further search, so each value is an upper bound on its reaction's energy in this cell. A lone atom was taken from a modified site. Bonds and moves are net changes, since a like atom can drop into the hole. Only these products were tried.", "from_this_surface": [{"leaves_as": "Ir(g)", "its_unpaired_electrons_in_r²SCAN+rVV10": 3, "energy_eV": {"r²SCAN+rVV10": 8.13, "RPBE": 6.65, "rev-vdW-DF2": 8.1}, "methods_on_the_sign": "they agree", "bonds_cut": {"Ir–Ir": 9, "Ir–Cl": 1}, "net_bonds_gained_by_the_rest": {"Ir–Cl": -1}, "atoms_tried": 1, "largest_move_of_the_rest_Å": 1.3}, {"leaves_as": "IrCl₃(g)", "its_unpaired_electrons_in_r²SCAN+rVV10": 2, "energy_eV": {"r²SCAN+rVV10": 7.97, "RPBE": 4.86, "rev-vdW-DF2": 7.23}, "methods_on_the_sign": "they agree", "bonds_cut": {"Ir–Ir": 9, "Ir–Cl": 8}, "its_ligands": "It had 1 of its 3 ligands, and took 2 from other atoms.", "atoms_tried": 1, "largest_move_of_the_rest_Å": 0.08, "with_the_rest_in_its_lowest_known_form": {"about": "Another calculation reached a lower structure of the remaining atoms, by taking Ir off the surface with added Cl (1 in the cell). Getting there from this one may take several hops, which weren't calculated.", "energy_eV": {"r²SCAN+rVV10": 7.54, "RPBE": 4.41, "rev-vdW-DF2": 6.83}}}], "from_the_starting_surface": [{"leaves_as": "Ir(g)", "its_unpaired_electrons_in_r²SCAN+rVV10": 3, "energy_eV": {"r²SCAN+rVV10": 9.39, "RPBE": 8.04, "rev-vdW-DF2": 9.35}, "methods_on_the_sign": "they agree", "bonds_cut": {"Ir–Ir": 9}, "atoms_tried": 1, "largest_move_of_the_rest_Å": 0.05}]}, "the_modified_layer": {"about": "All in r²SCAN+rVV10, as means over each group. For the surface's own atoms, two numbers are the values before and after the modification. Bonds are judged by distance. A back bond joins two of the starting surface's atoms, other than H and terminal groups, and counts as broken once it's 25% longer or another atom has gone into it. ICOHP (more negative for a stronger covalent bond, and not a bond energy) and the bond order ICOBI come from our DFT code's own, still provisional projection, and compare only between bonds of the same elements. Bader's charges are left out where their basins are in doubt. Löwdin's depend on the projection, and show only trends.", "added_atoms": [{"atoms": "4 Cl, bonded to 3 Ir, in an fcc hollow", "height_over_those_Å": 1.95, "Bader_charge_e": -0.38, "Löwdin_charge_e": -0.22, "Cl–Ir": {"length_Å": 2.514, "ICOHP_eV": -1.64, "ICOBI": 0.24}}], "lowest_and_highest_added_atom_over_the_starting_top_Å": [1.94, 1.95], "mean_distance_to_the_nearest_like_added_atom_Å": {"Cl": 4.69}, "the_surface's_atoms": [{"atoms": "12 Ir, bonded to 1 Cl of the added atoms", "rise_Å": 0.0, "Bader_charge_e": [-0.07, 0.07], "change_of_Löwdin_charge_e": 0.07, "back_bonds_an_atom": {"before": 9.0, "kept": 9.0}, "kept_back_bonds": {"to": "Ir", "length_Å": [2.699, 2.697], "ICOHP_eV": [-1.53, -1.47], "ICOBI": [0.277, 0.256]}}], "broken_back_bonds_in_the_cell": 0}, "levels_eV": {"work_function_before_and_after": {"r²SCAN+rVV10": [5.65, 4.92], "RPBE": [5.36, 4.67], "rev-vdW-DF2": [5.77, 4.98]}, "its_change": {"r²SCAN+rVV10": -0.73, "RPBE": -0.69, "rev-vdW-DF2": -0.78}}, "other_structures": {"others_that_r²SCAN+rVV10_relaxed_to_within_0.01_to_0.2_eV_a_cell": 6, "some_with_other_sites_or_bonds (which needn't be the next lowest)": [{"r²SCAN+rVV10_energy_above_this_one_eV_a_cell": 0.04, "added_atoms": "2 Cl bonded to 2 Ir; 2 Cl bonded to 3 Ir, in an fcc hollow. Broken bonds of the surface's own: 0."}, {"r²SCAN+rVV10_energy_above_this_one_eV_a_cell": 1.58, "added_atoms": "3 Cl bonded to 3 Ir; 1 Cl bonded to 1 Ir. Broken bonds of the surface's own: 20. New ones: 20."}]}, "structure": {"about": "Relaxed in r²SCAN+rVV10, in Cartesian Å, and without its 36 deepest atoms.", "cell": [[9.391, 0.0, 0.0], [-4.695, 8.133, 0.0], [0.0, 0.0, 28.0]], "added": ["Cl 4.70 8.13 12.75", "Cl 7.05 4.06 12.75", "Cl 2.35 4.07 12.74", "Cl 0.00 8.13 12.74"], "others": ["Ir 6.25 2.69 10.79", "Ir 3.90 6.76 10.79", "Ir -0.79 6.76 10.79", "Ir 1.55 2.69 10.79", "Ir 1.56 5.44 10.79", "Ir -0.76 4.07 10.79", "Ir 3.90 1.37 10.79", "Ir 1.58 0.00 10.79", "Ir -0.79 1.37 10.79", "Ir 6.28 0.00 10.79", "Ir 3.93 4.07 10.79", "Ir -3.14 5.44 10.79", "Ir 5.49 1.37 8.63", "Ir 0.77 4.07 8.63", "Ir 3.14 5.44 8.63", "Ir 3.11 0.00 8.63", "Ir 0.79 6.76 8.63", "Ir 3.14 2.70 8.63", "Ir 0.79 1.37 8.63", "Ir -1.56 5.44 8.63", "Ir 7.81 0.00 8.63", "Ir 5.46 4.07 8.63", "Ir -1.56 2.70 8.63", "Ir -3.90 6.76 8.63"]}, "run_times": ["r²SCAN+rVV10 relaxation of the starting surface in our DFT code, with other functionals' single points (60 atoms): 1,848 s on 16 vCPUs (AMD EPYC).", "r²SCAN+rVV10 relaxations of a gas in our DFT code, with other functionals' single points, 6 runs (1 to 4 atoms): 29 to 1,670 s each on 8 vCPUs (AMD EPYC).", "relaxations with the treatment undone, on the learned potential PET-MAD-S (1.6): 19 s on 32 vCPUs (Intel Xeon).", "r²SCAN+rVV10 relaxations of the surfaces that products leave behind, in our DFT code, with other functionals' single points, 2 runs (59 to 60 atoms): 1,747 to 1,748 s each on 32 vCPUs (AMD EPYC, Intel Xeon).", "basin hopping on the learned potentials PET-MAD-XS and PET-MAD-S (1.6), 2 runs (64 atoms): 771 to 836 s each on 16 vCPUs (AMD EPYC).", "r²SCAN+rVV10 relaxations of a coverage's candidates in our DFT code, with other functionals' single points (64 atoms): 3,724 s on 32 vCPUs (AMD EPYC).", "relaxations with a learned potential, and not DFT (64 atoms): 2 s on one shared H100."]}